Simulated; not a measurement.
{"formula": "Nb3RhC", "space_group": "Cmcm", "property": "orbital make-up of the electronic states", "method": {"name": "r²SCAN, with Löwdin's projections of the states", "program": "our DFT code", "known_error": "In our tests on 61 crystals, our DFT code and VASP agreed within 0.05 eV on a centre and 1 point on a share nine times in ten, but another choice of orbitals often changes a share by 10 to 60% of itself, and typically moves a centre by 0.1 eV, or by 0.3 for an early metal's d and 0.7 for a metal's p."}, "notes": ["Our DFT code projects the states on free atoms' orbitals, made orthogonal by Löwdin's method, and our own script averages over energy, so counts and shares are approximate.", "A shell's centre is the mean energy of the middle 80% of its filled states, over all its element's atoms, and its marks are the means around their 10% and 90% points. Its count includes its share of the bonds, so a formally empty shell has one too.", "Energies are from the Fermi level, and states are counted down to −12 eV, or −17 for Nb 4d and C 2p. A shell may have gaps between its marks, so its centre is a mean and needn't be a level. Weight in a distant band can pull a mark far out, and the centre too.", "Densities of states are of both spins, and are converged to about 5%, except beside narrow peaks and in dips. Those at the Fermi level are averaged over about 0.1 eV, so beside a steep edge they take in its tail.", "The rest of the states lies in shells that aren't named, such as most elements' outer s, or in no orbital, as between the atoms. Most metals' empty p shells aren't projected on, so their neighbours' counts and shares take in part of that weight."], "structure": {"cell": {"a": 3.117, "b": 11.052, "c": 8.655}, "sites": [["Nb", "4c", 0, 0.0465, 0.25], ["Nb", "8f", 0, 0.3705, 0.0512], ["Rh", "4c", 0, 0.7449, 0.25], ["C", "4a", 0, 0, 0]], "relaxed_in": "r²SCAN", "starting_structure": "a calculated one from the Alexandria database"}, "values": {"filled_shells": {"Nb 4d": {"electrons_per_atom": 4.0, "centre_eV": -2.82, "lower_mark_eV": -6.1, "upper_mark_eV": -0.5}, "Rh 4d": {"electrons_per_atom": 8.2, "centre_eV": -3.31, "lower_mark_eV": -4.5, "upper_mark_eV": -1.5}, "C 2p": {"electrons_per_atom": 3.2, "centre_eV": -4.43, "lower_mark_eV": -5.8, "upper_mark_eV": -2.3}}, "states_at_the_fermi_level_per_eV_per_atom": 0.74, "mean_states_per_eV_per_atom_in_ranges_from_the_fermi_level": {"−1.5 to 0 eV": 0.72, "−0.3 to 0 eV": 0.74, "0 to 0.3 eV": 0.69, "0 to 1.5 eV": 0.73}, "shares_at_the_fermi_level_percent": {"Nb 4d": 71, "Rh 4d": 19, "C 2p": 2, "the rest": 8}, "states_at_the_fermi_level_per_eV_per_atom_of_its_element": {"Nb 4d": 0.89, "Rh 4d": 0.69, "C 2p": 0.081}}, "ground_state": {"method": "r²SCAN", "program": "our DFT code", "energy_above_hull_meV_per_atom": 53, "magnetic_order": "none"}, "notes_on_the_results": {"notes": ["Within 1.5 eV of the Fermi level the density of states, per eV and atom and averaged over about 0.1 eV, is highest (0.92) at −1.40 eV. Within 1.5 eV of the Fermi level it is lowest (0.44) at −0.55 eV."]}, "run_times": {"this_property": ["Our DFT code, r²SCAN single point with density of states (10 atoms, 576 k-points, 3,872-point k-mesh for the density of states): 45 s on 16 vCPUs (AMD EPYC)."]}}